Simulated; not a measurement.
{"formula": "Lu4Zr3O12", "space_group": "P-1", "property": "orbital make-up of the electronic states", "method": {"name": "r²SCAN, with Löwdin's projections of the states", "program": "our DFT code", "known_error": "In our tests on 61 crystals, our DFT code and VASP agreed within 0.05 eV on a centre and 1 point on a share nine times in ten, but another choice of orbitals often changes a share by 10 to 60% of itself, and typically moves a centre by 0.1 eV, or by 0.3 for an early metal's d and 0.7 for a metal's p."}, "notes": ["Our DFT code projects the states on free atoms' orbitals, made orthogonal by Löwdin's method, and our own script averages over energy, so counts and shares are approximate.", "A shell's centre is the mean energy of the middle 80% of its filled states, over all its element's atoms, and its marks are the means around their 10% and 90% points. Its count includes its share of the bonds, so a formally empty shell has one too.", "What a shell has below the lowest energy that is counted, as in the 2s bands of N, O and F, is left out, so its count can be short.", "Energies are from the valence-band top, and states are counted down to −12 eV. A shell may have gaps between its marks, so its centre is a mean and needn't be a level. Weight in a distant band can pull a mark far out, and the centre too.", "The shares of the highest filled and the lowest empty state are means over any states that are degenerate with them. Those within 0.3 eV can differ, since a flatter band nearby can outweigh that state.", "The rest of the states lies in shells that aren't named, such as most elements' outer s, or in no orbital, as between the atoms. Most metals' empty p shells aren't projected on, so their neighbours' counts and shares take in part of that weight.", "The d shell of Lu is wide enough to take in part of the neighbours' states, so its weight in the filled states can be too high.", "r²SCAN puts Lu's filled 4f levels too high, so their centre is too shallow, and their share of the highest filled states can be too high.", "These states are calculated without spin–orbit coupling, which would split Lu 4f.", "The remaining notes are on the crystal's structure and ground state.", "The gap in r²SCAN is typically 20 to 30% too narrow, by our tests."], "structure": {"cell": {"a": 6.267, "b": 6.287, "c": 6.432, "alpha": 99.78, "beta": 98.94, "gamma": 99.42}, "sites": [["Lu", "2i", 0.307, 0.1355, 0.6108], ["Lu", "2i", 0.3892, 0.6984, 0.865], ["Zr", "1a", 0, 0, 0], ["Zr", "2i", 0.1498, 0.6048, 0.3257], ["O", "2i", 0.0335, 0.6767, 0.8922], ["O", "2i", 0.0814, 0.9207, 0.3111], ["O", "2i", 0.1736, 0.4278, 0.5738], ["O", "2i", 0.3162, 0.0706, 0.9404], ["O", "2i", 0.4153, 0.5804, 0.1783], ["O", "2i", 0.416, 0.8132, 0.5683]], "relaxed_in": "r²SCAN", "starting_structure": "a calculated one from the Materials Project"}, "values": {"filled_shells": {"Lu 5d": {"electrons_per_atom": 1.2, "centre_eV": -2.66, "lower_mark_eV": -3.9, "upper_mark_eV": -0.9}, "Lu 4f": {"electrons_per_atom": 14.0, "centre_eV": -1.46, "lower_mark_eV": -2.0, "upper_mark_eV": -0.9}, "Zr 4d": {"electrons_per_atom": 1.7, "centre_eV": -3.08, "lower_mark_eV": -4.0, "upper_mark_eV": -1.3}, "O 2p": {"electrons_per_atom": 4.9, "centre_eV": -2.05, "lower_mark_eV": -3.7, "upper_mark_eV": -0.4}}, "shares_within_0.3_eV_of_the_valence_band_top_percent": {"O 2p": 77, "Lu 4f": 18, "Lu 5d": 2, "Zr 4d": 1, "the rest": 2}, "shares_within_0.3_eV_of_the_conduction_band_bottom_percent": {"Zr 4d": 73, "Lu 5d": 11, "O 2p": 10, "the rest": 6}, "shares_of_the_highest_filled_state_percent": {"O 2p": 75, "Lu 4f": 21, "Lu 5d": 1, "Zr 4d": 1, "the rest": 2}, "shares_of_the_lowest_empty_state_percent": {"Zr 4d": 74, "Lu 5d": 9, "O 2p": 8, "the rest": 8}}, "ground_state": {"method": "r²SCAN", "program": "our DFT code", "energy_above_hull_meV_per_atom": 0, "magnetic_order": "none"}, "run_times": {"this_property": ["Our DFT code, r²SCAN single point with density of states (19 atoms, 4×4×4 k-mesh, 9×9×9 k-mesh for the density of states): 59 s on 16 vCPUs (AMD EPYC)."]}}